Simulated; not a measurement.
{"formula": "BaPt2Cu", "space_group": "R-3m", "property": "optical response and colour of a metal", "method": {"name": "r²SCAN", "program": "dft", "known_error": "In our tests on 21 metals, its reflectance near 633 nm missed the measured one by 4 percentage points in the median, but by 19 to 28 in copper, TiN and AuAl₂, and in an earlier test by 38 in VN."}, "notes": ["The spectrum is that of independent particles, without local fields or spin–orbit coupling. The free electrons' damping isn't calculated, but taken as 0.1 eV. The transitions between bands are smeared by 0.1 eV, and their lifetimes, which would smooth peaks and dips, are left out.", "r²SCAN puts the filled d bands of Cu too high, so any transitions from them begin too low, in a true metal by some tenths of an eV.", "The lowest plasmon is taken as the first energy at which ε₁ rises through zero with an ε₂ under 2, or under 5 if that zero is sharp. The strongest peak of energy loss can lie far higher. Over 8 eV ε₁ often grazes zero, so the plasmon can be many eV wide, and another zero could have counted. Its energy hasn't been tested against measurement."], "values": {"unscreened_plasma_energy_of_free_electrons_eV": 5.02, "least_unscreened_plasma_energy_over_polarisations_eV": 2.21, "polarisation_of_plasmon_and_onset": "across c", "lowest_plasmon_eV": 21.0, "interband_onset_eV": null, "reflectance_percent": {"450 nm": 44, "550 nm": 42, "633 nm": 48, "650 nm": 49}, "permittivity_at_633_nm": {"ε1": -0.51, "ε2": 8.7}, "dip_in_reflectance": {"wavelength_nm": 530, "reflectance_percent": 42}, "interband_ε2": {"0.5 eV": 18, "0.75 eV": 15, "1 eV": 13, "1.25 eV": 11, "1.5 eV": 8.5, "2 eV": 8.1, "3 eV": 7.9, "5 eV": 5.9}, "plasmonic_quality_−ε1/ε2_at_633_nm": 0.06, "colour_CIELAB": {"L*": 72, "a*": 5, "b*": 0, "C*": 5}, "sunlight_absorbed_by_an_opaque_piece_percent": 47, "daylight_through_a_10_nm_film_percent": 41, "width_of_hyperbolic_range_eV": 0.78, "absorption_of_a_small_sphere_in_water_um2_per_um3": {"400 to 700 nm": 20, "700 to 1350 nm": 5.2}, "mean_interband_ε2_from_800_to_2500_nm": 13}, "structure": {"cell": {"a": 4.474, "c": 16.349}, "sites": [["Ba", "3a", 0, 0, 0], ["Pt", "6c", 0, 0, 0.1835], ["Cu", "3b", 0, 0, 0.5]], "relaxed_in": "r²SCAN", "starting_structure": "a calculated one from the Alexandria database"}, "ground_state": {"method": "r²SCAN", "program": "dft", "energy_above_hull_meV_per_atom": 102, "magnetic_order": "none"}, "notes_on_the_results": {"notes": ["A reflectance is a flat surface's at normal incidence, and the colour is that of its mirror reflection in daylight. They and ε are means over polarisations. The film is free-standing, and the sunlight is AM1.5G. The sphere is far smaller than the wavelength, and a value for a range is a mean over photon energy. The dip is the lowest clear local minimum from 390 to 750 nm, and its place is only rough.", "The crystal is so anisotropic that the film is calculated from the whole tensor of ε, and not from its mean. The film's value is the daylight that passes through flat grains which are much wider than the wavelength, averaged over all their orientations, for unpolarised light that falls face on. A single crystal 10 nm thick would pass 36 to 47%, depending on its orientation. A film whose grains are far smaller than its thickness would pass 42%, by Bruggeman's effective medium. We haven't tested either model of the grains against a measured film, and grains of a size between them can give a value outside both.", "The free electrons' plasma energy is 5.02 eV (6.0 across c and 2.2 along c). The plasmon is given for light polarised across c, where the crystal conducts best. That polarisation's ε₁ first rises through zero at 6.35 eV, but with an ε₂ of 2.3 that is too damped to count as a plasmon. With such a loss a zero counts only if its width is under a fifth of its energy, and this one's width is 2.85 eV. The lowest zero that is sharp, or has little loss, is the plasmon at 21.00 eV. By axis, the lowest plasmons are: none under 8 eV (a zero at 6.35 eV is too damped) across c and 0.66 eV along c.", "For light polarised across c, the ε₂ of the transitions between bands is already over 1 at 0.3 eV, the lowest energy that is looked at, so no onset is given. A clear window, in which it stays under 1 just above the plasmon, is looked for only where the plasmon lies under 5 eV.", "At 633 nm, by axis, ε is −5.8 + 11i across c and 10 + 5.0i along c. Depending on the polarisation, it reflects 57% across c and 31% along c, a contrast of 27 points by the unrounded values.", "The absorption of a small sphere of it in water has no strong, clear peak between 0.5 and 5 eV, but rises to 90 μm² per μm³ by 5 eV. The sphere's plasmon needs ε₁ near −3.5 and a small ε₂.", "From 0.71 eV to 1.49 eV the crystal is hyperbolic: ε₁ is negative for one polarisation and positive for another, and in both larger in size than ε₂. The loss matters least at 0.74 eV, where ε is −51 + 31i across c and 2.5 + 1.4i along c. Its lower end is set by the positive ε₁, and just beyond it ε is 1.4 + 1.6i along c. Its upper end is set by the negative ε₁, and just beyond it ε is −12 + 12i across c."]}, "run_times": {"this_property": ["r²SCAN single point with independent-particle optics (4 atoms, 675 k-points, 77 bands, k·p interpolation between the k-points): 56 s on 4 vCPUs (Intel Xeon)."]}}